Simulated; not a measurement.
{"formula": "Ag3CuF6", "space_group": "R-3", "property": "band gap", "method": {"name": "HSE06, without phonons or spin–orbit coupling", "program": "dft", "known_error": "In our tests on 44 magnetic insulators of 3d metals, HSE06 missed the measured gap, mostly an edge of absorption, by 0.7 eV on average, and was usually too wide."}, "notes": ["Whether the gap is direct is judged in the zone of the magnetic cell, which is twice as large as the crystal's primitive cell and folds its bands.", "The remaining notes are on the crystal's structure and ground state.", "r²SCAN can choose the wrong magnetic order, or give one to a crystal that really has none."], "values": {"band_gap_eV": 1.69, "gap_type": "direct", "least_direct_gap_eV": 1.69}, "structure": {"cell": {"a": 9.655, "c": 10.754}, "sites": [["Ag", "18f", 0.0393, 0.2802, 0.2024], ["Cu", "3a", 0, 0, 0], ["Cu", "3b", 0, 0, 0.5], ["F", "18f", 0.0162, 0.1736, 0.4007], ["F", "18f", 0.0226, 0.1729, 0.8962]], "relaxed_in": "r²SCAN", "starting_structure": "a calculated one from the Alexandria database"}, "ground_state": {"method": "r²SCAN", "program": "dft", "energy_above_hull_meV_per_atom": 25, "band_gap_eV": 0.67, "magnetic_order": "antiferromagnetic"}, "notes_on_the_results": {"notes": ["The remaining notes are on the crystal's structure and ground state.", "The crystal lies 25 meV per atom above another structure of this formula, one from OQMD in space group P2_1/c."]}, "run_times": {"this_property": ["HSE06 single point with band energies (40 atoms, 16 k-points, bands at 3 k-points, spin-polarised): 2.5 min on 32 vCPUs (AMD EPYC)."]}}